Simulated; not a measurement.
{"formula": "Bi4Ge3O12", "space_group": "I-43d", "property": "the elastic constants, and the bulk, shear and Young's moduli", "method": {"name": "small strains, starting from the crystal as relaxed in optB88-vdW", "program": "VASP 6.6.1", "run_in": "optB88-vdW", "as_run": ["VASP strained the relaxed crystal, in optB88-vdW."], "in_general": "The cell is strained slightly along each independent direction, its atoms are relaxed, and the elastic constants are read from the stresses, in the ground state's own method and magnetic order. The moduli are Hill's means for a dense polycrystal at 0 K. They say how a perfect crystal gives at first, and nothing of when it yields or breaks. Our DFT code, VASP or ABINIT gives the forces and stresses, and our own scripts fit the constants to them. Outside our DFT code they also relax the atoms, and they correct VASP's stress for its cutoff."}, "notes": ["VASP strained the relaxed crystal, in optB88-vdW."], "values": {"bulk_modulus_in_GPa": 58, "shear_modulus_in_GPa": 42, "Young's_modulus_in_GPa": 102}, "structure": {"cell": {"a": 10.579}, "sites": [["Bi", "16c", 0.0845, 0.0845, 0.0845], ["Ge", "12a", 0.375, 0, 0.25], ["O", "48e", 0.0401, 0.1254, 0.6776]], "relaxed_in": "optB88-vdW", "starting_structure": "a measured one from the Crystallography Open Database"}, "notes_on_the_results": {"notes": ["Elastic constants in GPa (atoms relaxed under strains of about 1%): C₁₁ = 119, C₁₂ = 27.2, C₄₄ = 40.3.", "A polycrystal, by Hill's mean: bulk modulus 57.8 GPa, shear modulus 42.4 GPa, Young's modulus 102 GPa, Poisson's ratio 0.21."]}, "run_times": {"this_calculation": ["The learned potential PET-OMat, finite-difference Hessian to precondition DFT's relaxation, 3 runs (38 atoms): 10 to 14 s each on 4 vCPUs (AMD EPYC), summing to 38 s.", "VASP, optB88-vdW relaxation in a fixed cell for the elastic constants, 3 runs (38 atoms, 32 k-points): from 7.0 min (2 steps) to 23 min (3 steps) on 32 vCPUs (AMD EPYC), summing to 41 min.", "Together these used 22 vCPU-hours."]}}